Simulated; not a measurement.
{"formula": "NiPS3", "space_group": "R-3", "property": "band gap and magnetic moments under pressure", "method": {"name": "r²SCAN+rVV10, from cells of slightly less and more volume with the shape and atoms relaxed, at 0 K", "program": "dft", "known_error": "In our tests of r²SCAN on nine mostly stiff crystals without moments, the gap's dE/d ln V was on average 1.0 eV from the measured one and its dE/dP 7 meV per GPa, though a soft crystal's error per GPa can be many times that, and those tests say nothing of a magnet's slopes."}, "notes": ["Its molecules, chains or layers are only weakly bound to one another, so the modulus, and any slope per GPa, is rough.", "The remaining notes are on the crystal's structure and ground state.", "Without a U, the gap in r²SCAN+rVV10 of a compound with moments on an open d shell can be several times too narrow.", "r²SCAN+rVV10 can choose the wrong magnetic order, or give one to a crystal that really has none."], "values": {"gap_slope_with_pressure_meV_per_GPa": -41.6, "gap_slope_with_log_volume_eV": 1.19, "least_direct_gap_slope_with_log_volume_eV": 1.36, "log_moment_slope_with_log_volume": 0.1, "hydrostatic_bulk_modulus_GPa": 28.6}, "structure": {"cell": {"a": 5.807, "c": 19.025}, "sites": [["Ni", "6c", 0, 0, 0.1666], ["P", "6c", 0, 0, 0.4431], ["S", "18f", 0.0001, 0.3424, 0.4198]], "relaxed_in": "r²SCAN+rVV10", "starting_structure": "a calculated one from the Open Quantum Materials Database"}, "ground_state": {"method": "r²SCAN+rVV10", "program": "dft", "energy_above_hull_meV_per_atom": 0, "band_gap_eV": 1.54, "magnetic_order": "antiferromagnetic"}, "notes_on_the_results": {"notes": ["With 2% less and more volume (steps of 0.02 in ln V), and the shape and atoms relaxed, in the same magnetic order, the pressure changes by +0.64 and −0.51 GPa, which is a bulk modulus of 28.6 GPa. Each 1% of volume changes a by 0.11% and c by 0.78%.", "The r²SCAN+rVV10 gap changes by −25 meV when squeezed and by +23 meV when stretched, so dE/d ln V is 1.19 eV and dE/dP is −41.6 meV per GPa.", "The least direct gap changes by −28 meV when squeezed and by +26 meV when stretched, so its dE/d ln V is 1.36 eV and its dE/dP is −47.6 meV per GPa.", "The integral of the spin density's size, which is 0.38 μB per atom, changes by −0.21% when squeezed and by +0.18% when stretched, so d ln m/d ln V is 0.10."]}, "run_times": {"this_property": ["r²SCAN+rVV10 relaxation in a fixed cell, 9 runs (20 atoms, 120 k-points, spin-polarised): from 19 s (1 step) to 2.3 min (5 steps) on 16 vCPUs, summing to 8.0 min.", "r²SCAN+rVV10 single point with band energies, 3 runs (20 atoms, 120 k-points, bands at 80 k-points, spin-polarised): 24 to 38 s each on 16 vCPUs (AMD EPYC), summing to 87 s.", "Together these used 2.5 vCPU-hours."]}}